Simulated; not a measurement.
{"material": "amorphous SiO₂/largely crystalline HfO₂ with an oxide layer of 75% Zr and 25% B", "family": "dipole layers between amorphous silica and largely crystalline hafnia", "design": {"dopant": "B", "codopant": "Zr", "share": 75}, "added_cations_1e14_per_cm2": {"B": 1.81, "Zr": 5.44}, "method": "Learned potentials made this structure. NEP89 quenched the two films, and PET-MAD relaxed them, and then, with every mass set to 25 u, melted the middle of the stack at 5000 K, held it at 3200 K for 4.5 ps, cooled it to 1400 K in 9 ps and then to 100 K, and relaxed it. r²SCAN at 500 eV (PAW, Γ point, dipole correction) then relaxed it for up to 12 steps, towards 0.12 eV/Å. Atoms tagged 0 stayed where the potentials put them, and those tagged 2 moved as one body. The undoped stacks' and crystalline oxides' values were calculated beforehand in the DFT code, with the same PAW files. A threshold shift is the vacuum step of a blank, which is the same stack with a layer of HfO₂, less this stack's.", "check_against_measurements": "This method missed its check: for six elements, differences between mean shifts were 0.32 V off, where 0.25 was allowed and predicting no change gives 0.44. That supports a large change's direction, and not its size. The other quantities are unchecked. No measured shift was compared for B. No measured shift was compared for Zr.", "limits": "There is no silicon channel, gate metal or fixed charge, and the layer was put at the interface by hand. The potentials have no explicit long-range electrostatics. PET-MAD's energies favour large dipoles more than r²SCAN's do, so it probably exaggerates differences between layers. The slab's free faces can set its gap. The melt's height is fixed by an assumed volume for each oxide, which the added thickness mostly repeats.", "note": "This is one small glass. Its step scatters from glass to glass by 0.6 to 1.2 V, depending on the layer, so only the mean of many is a prediction. A state's shares are as the DFT code divides it among the atoms, and another division would give other shares.", "zero_of_the_shifts": "The blank only adds HfO₂ to HfO₂, which should shift nothing, yet its vacuum step lies 0.26 ± 0.05 V from that of the stack with no layer, for an unknown cause. So the zero of these shifts is unsure by about that much, and those from the blank were mostly more negative than the measured ones. This layer's mean shift is negative from the blank and positive from the stack with no layer, so the calculation doesn't show which way it moves a threshold.", "threshold_shift_of_all_cells_V": {"mean": -0.106, "standard_error": 0.074, "cells": 128, "mean_from_the_stack_with_no_layer": 0.158}, "r2SCAN": {"vacuum_step_hafnia_less_silica_eV": -0.834, "slab_gap_eV": 3.75, "highest_filled_state_shares": {"O": 0.95, "Si": 0.0, "Hf": 0.05, "B": 0.0, "Zr": 0.0}, "lowest_empty_state_shares": {"O": 0.35, "Si": 0.01, "Hf": 0.17, "B": 0.01, "Zr": 0.47}, "threshold_shift_V": -0.164, "largest_force_left_eV_per_angstrom": 1.437, "dopants": {"B": {"effective_coordination_number": 2.99, "oxygen_bond_angstrom": 1.367, "share_of_its_oxygens_on_Si": 0.33, "share_of_its_oxygens_on_Hf": 0.5}, "Zr": {"effective_coordination_number": 4.74, "oxygen_bond_angstrom": 2.057, "share_of_its_oxygens_on_Si": 0.31, "share_of_its_oxygens_on_Hf": 0.72}}, "Si_O_Si_bridges": 42, "oxygens_on_one_Si": 12, "O_O_bonds": 0}, "structure_from_the_learned_potentials": {"cell_angstrom": [10.5, 10.5, 29.0], "elements": "O O Si Si Si Si O Si O O O Si O O O O O O O O Si Si Si Si O O O O O O O Si O O O O O O Si O Si O O O Si Si Si Si O O Si Si Si O O O Si O O O O O O Si Si Si O O O O O O Hf O O O Hf O Hf O O Hf Hf O Hf O O O O Hf O Hf Hf O O O O O O O O O O O O O O O O Hf O O Hf Hf O Hf O O O O Hf Hf Hf O Hf Hf Hf Hf O O O O O O Hf O O O O Hf Hf O O Hf B O O Zr O O Zr O B Zr Zr O O O O Zr Zr O O O O O O", "tags": "01000011111001110101001001000010001001101101101111101111101100010011000011211122222122212221112211222121211111121222211212121221121122211211212111111111111111111111111", "positions_angstrom": [[1.488, 1.186, 6.912], [3.421, 1.251, 10.019], [5.208, 3.607, 6.256], [2.001, 6.512, 8.477], [0.108, 1.765, 7.607], [2.524, 10.424, 6.686], [9.836, 4.284, 12.316], [9.11, 8.893, 14.807], [2.674, 3.406, 11.071], [3.427, 1.522, 12.69], [7.11, 0.857, 9.883], [10.142, 4.735, 7.907], [2.964, 9.984, 8.205], [9.404, 10.276, 10.465], [4.765, 9.624, 10.115], [5.43, 2.691, 14.207], [0.076, 7.246, 5.113], [0.32, 6.389, 13.938], [6.92, 10.474, 6.125], [5.712, 9.684, 12.73], [5.449, 0.636, 6.459], [6.545, 5.991, 6.398], [3.62, 4.668, 11.353], [3.738, 6.014, 6.121], [5.057, 3.62, 7.873], [6.808, 3.622, 9.583], [7.717, 6.801, 5.642], [5.443, 2.107, 5.78], [2.614, 6.814, 5.289], [1.752, 9.341, 5.755], [2.361, 7.369, 9.785], [5.653, 4.68, 8.936], [9.348, 0.839, 7.098], [1.266, 7.563, 7.481], [7.056, 8.793, 10.734], [9.539, 5.99, 7.086], [3.376, 6.123, 7.706], [4.376, 7.729, 11.578], [9.273, 5.242, 11.081], [9.103, 8.836, 6.228], [5.507, 8.92, 11.333], [0.338, 1.658, 9.159], [10.342, 3.314, 7.126], [9.762, 8.659, 13.34], [7.377, 2.35, 10.436], [9.23, 7.217, 6.042], [2.612, 1.81, 11.31], [3.982, 1.857, 14.183], [4.589, 5.075, 10.074], [9.39, 4.783, 9.475], [10.18, 1.228, 10.564], [4.172, 0.146, 9.084], [2.789, 7.363, 11.35], [7.69, 5.37, 11.57], [9.997, 6.704, 11.393], [1.624, 8.102, 12.232], [0.179, 7.437, 12.693], [7.96, 9.428, 8.322], [1.038, 1.3, 11.489], [8.984, 2.316, 10.788], [6.523, 4.466, 5.83], [3.907, 4.44, 5.693], [3.986, 0.092, 5.939], [7.888, 9.918, 9.877], [1.427, 7.761, 5.864], [8.323, 10.082, 6.896], [6.614, 2.496, 11.848], [2.584, 5.817, 11.747], [5.176, 6.732, 5.931], [1.083, 5.178, 8.517], [6.45, 5.825, 8.049], [5.37, 0.556, 8.078], [7.707, 1.718, 19.754], [0.783, 5.663, 17.837], [7.612, 4.175, 22.065], [2.924, 2.884, 14.876], [5.914, 9.587, 18.481], [9.832, 2.566, 15.279], [7.613, 7.956, 23.444], [0.618, 6.709, 21.862], [4.113, 4.181, 22.074], [5.863, 5.292, 22.348], [4.111, 7.959, 23.45], [0.688, 8.861, 18.222], [5.863, 0.048, 22.356], [0.613, 4.18, 22.074], [9.362, 1.41, 23.837], [9.355, 2.914, 19.969], [2.362, 1.415, 23.844], [4.112, 2.711, 23.468], [5.863, 1.412, 23.834], [9.498, 4.431, 18.515], [7.84, 6.808, 16.412], [9.239, 5.378, 16.026], [2.363, 9.107, 23.881], [2.363, 3.86, 23.887], [9.776, 7.876, 15.928], [9.238, 10.341, 15.446], [9.359, 3.855, 23.886], [0.616, 9.434, 22.064], [4.105, 1.462, 21.881], [9.166, 8.279, 20.154], [2.361, 6.665, 23.828], [2.454, 7.8, 16.484], [7.611, 1.457, 21.879], [9.234, 5.484, 20.157], [4.142, 3.26, 18.15], [5.912, 5.455, 20.148], [3.507, 8.442, 19.148], [7.795, 6.976, 19.819], [5.972, 2.822, 19.783], [4.101, 6.71, 21.864], [9.396, 9.498, 18.663], [0.615, 7.957, 23.449], [5.865, 9.103, 23.876], [2.363, 0.053, 22.362], [7.613, 9.43, 22.058], [5.985, 8.043, 19.779], [6.144, 5.9, 15.992], [4.111, 9.434, 22.064], [4.332, 6.815, 16.124], [0.612, 2.71, 23.469], [4.112, 1.687, 19.642], [9.364, 6.66, 23.816], [0.587, 1.759, 19.696], [9.363, 5.291, 22.348], [2.362, 5.297, 22.353], [4.269, 6.801, 19.85], [5.853, 0.327, 20.194], [5.866, 3.857, 23.887], [7.88, 3.067, 17.917], [2.418, 2.854, 19.98], [5.861, 6.663, 23.815], [0.614, 1.462, 21.881], [7.613, 2.708, 23.465], [7.839, 8.236, 17.926], [9.369, 0.37, 20.239], [9.361, 9.1, 23.874], [10.246, 0.887, 17.95], [2.417, 4.372, 18.584], [9.364, 0.047, 22.357], [2.213, 0.349, 19.755], [7.611, 6.704, 21.86], [8.86, 1.465, 16.503], [2.477, 4.114, 15.25], [1.158, 4.446, 15.204], [7.677, 5.661, 18.166], [9.797, 4.264, 14.322], [7.596, 0.31, 18.186], [7.525, 8.397, 14.918], [5.948, 4.309, 18.42], [4.502, 7.786, 14.418], [6.692, 2.569, 14.779], [5.501, 9.391, 14.677], [0.88, 6.535, 16.055], [4.601, 4.584, 12.612], [7.536, 3.644, 14.379], [4.23, 0.46, 14.945], [4.345, 5.813, 18.087], [2.482, 9.51, 18.004], [6.508, 4.224, 12.685], [0.699, 3.275, 18.267], [3.205, 5.118, 15.833], [2.633, 5.546, 20.145], [4.275, 0.348, 18.113], [5.275, 8.634, 16.775], [7.028, 1.543, 15.552]]}, "structure_after_r2SCAN": {"cell_angstrom": [10.5, 10.5, 29.0], "elements": "O O Si Si Si Si O Si O O O Si O O O O O O O O Si Si Si Si O O O O O O O Si O O O O O O Si O Si O O O Si Si Si Si O O Si Si Si O O O Si O O O O O O Si Si Si O O O O O O Hf O O O Hf O Hf O O Hf Hf O Hf O O O O Hf O Hf Hf O O O O O O O O O O O O O O O O Hf O O Hf Hf O Hf O O O O Hf Hf Hf O Hf Hf Hf Hf O O O O O O Hf O O O O Hf Hf O O Hf B O O Zr O O Zr O B Zr Zr O O O O Zr Zr O O O O O O", "tags": "01000011111001110101001001000010001001101101101111101111101100010011000011211122222122212221112211222121211111121222211212121221121122211211212111111111111111111111111", "positions_angstrom": [[1.488, 1.186, 6.912], [3.431, 1.248, 10.025], [5.208, 3.607, 6.256], [2.001, 6.512, 8.477], [0.108, 1.765, 7.607], [2.524, 10.424, 6.686], [10.819, 4.088, 11.695], [9.448, 8.609, 14.527], [3.01, 3.207, 11.584], [3.284, 0.865, 12.724], [7.12, 0.912, 9.922], [10.142, 4.735, 7.907], [2.964, 9.984, 8.205], [9.437, 10.315, 10.422], [4.781, 9.58, 10.05], [5.344, 1.774, 14.193], [0.076, 7.246, 5.113], [0.673, 6.235, 13.525], [6.92, 10.474, 6.125], [5.7, 9.752, 12.609], [5.449, 0.636, 6.459], [6.545, 5.991, 6.398], [3.913, 4.542, 11.591], [3.738, 6.014, 6.121], [5.057, 3.62, 7.873], [6.858, 3.655, 9.584], [7.717, 6.801, 5.642], [5.443, 2.107, 5.78], [2.614, 6.814, 5.289], [1.752, 9.341, 5.755], [2.474, 7.262, 9.785], [5.653, 4.68, 8.936], [9.348, 0.839, 7.098], [1.266, 7.563, 7.481], [7.14, 8.82, 10.705], [9.539, 5.99, 7.086], [3.376, 6.123, 7.706], [4.622, 7.61, 11.428], [9.691, 5.067, 10.98], [9.103, 8.836, 6.228], [5.592, 8.918, 11.242], [0.269, 1.762, 9.172], [10.342, 3.314, 7.126], [10.059, 8.568, 13.054], [7.345, 2.415, 10.529], [9.23, 7.217, 6.042], [2.668, 1.625, 11.414], [3.869, 1.067, 14.218], [4.648, 4.95, 10.16], [9.371, 4.713, 9.399], [10.173, 1.278, 10.584], [4.172, 0.146, 9.084], [3.051, 7.239, 11.287], [8.411, 4.848, 12.137], [10.205, 6.651, 11.128], [1.905, 8.072, 12.085], [0.461, 7.366, 12.4], [7.96, 9.428, 8.322], [1.052, 1.283, 11.47], [8.952, 2.306, 10.961], [6.523, 4.466, 5.83], [3.907, 4.44, 5.693], [3.986, 0.092, 5.939], [7.92, 9.982, 9.858], [1.427, 7.761, 5.864], [8.323, 10.082, 6.896], [6.539, 2.619, 11.894], [2.876, 5.734, 11.842], [5.176, 6.732, 5.931], [1.083, 5.178, 8.517], [6.45, 5.825, 8.049], [5.37, 0.556, 8.078], [8.446, 1.265, 19.144], [1.081, 5.288, 17.252], [8.328, 3.744, 21.425], [2.97, 2.212, 14.969], [6.566, 9.144, 17.982], [10.177, 2.111, 14.431], [8.329, 7.525, 22.804], [1.333, 6.278, 21.223], [4.828, 3.75, 21.435], [6.579, 4.861, 21.708], [4.826, 7.528, 22.81], [1.414, 9.065, 17.111], [6.579, -0.384, 21.717], [1.328, 3.749, 21.434], [10.078, 0.979, 23.197], [10.038, 2.515, 19.418], [3.077, 0.984, 23.204], [4.828, 2.28, 22.828], [6.578, 0.981, 23.195], [10.108, 3.992, 17.99], [8.278, 6.348, 15.814], [9.554, 4.939, 15.162], [3.078, 8.676, 23.241], [3.078, 3.428, 23.248], [10.14, 7.483, 15.558], [9.647, 9.91, 15.432], [10.075, 3.424, 23.246], [1.331, 9.003, 21.425], [4.821, 1.031, 21.241], [9.995, 7.842, 19.064], [3.077, 6.234, 23.188], [2.978, 7.23, 15.811], [8.327, 1.026, 21.239], [9.863, 5.097, 19.564], [4.841, 2.876, 17.654], [6.576, 5.032, 19.577], [4.026, 8.033, 18.524], [8.519, 6.654, 19.182], [6.68, 2.361, 19.284], [4.816, 6.279, 21.224], [10.028, 9.234, 17.659], [1.33, 7.526, 22.809], [6.58, 8.672, 23.236], [3.078, -0.378, 21.722], [8.328, 8.999, 21.418], [6.651, 7.64, 19.318], [6.695, 5.386, 15.046], [4.827, 9.003, 21.425], [4.769, 6.29, 15.561], [1.328, 2.279, 22.829], [4.781, 1.298, 19.075], [10.08, 6.229, 23.176], [1.251, 1.314, 19.026], [10.078, 4.86, 21.708], [3.078, 4.866, 21.713], [4.937, 6.465, 19.216], [6.532, -0.128, 19.621], [6.581, 3.426, 23.247], [8.402, 2.711, 17.33], [3.062, 2.462, 19.402], [6.576, 6.232, 23.175], [1.33, 1.031, 21.242], [8.328, 2.277, 22.825], [8.177, 7.865, 17.267], [10.11, -0.096, 19.537], [10.077, 8.669, 23.234], [10.466, 0.847, 17.295], [3.075, 3.924, 17.987], [10.08, -0.384, 21.718], [2.943, 0.021, 18.984], [8.327, 6.273, 21.221], [9.079, 1.304, 15.842], [2.767, 3.552, 15.078], [1.67, 4.175, 14.542], [8.335, 5.276, 17.547], [10.388, 3.878, 13.632], [8.131, -0.077, 17.605], [7.895, 8.091, 14.502], [6.632, 3.853, 17.953], [5.162, 7.349, 13.965], [6.632, 1.559, 14.564], [5.867, 9.073, 14.467], [1.306, 6.181, 15.53], [4.936, 4.592, 12.838], [7.517, 2.598, 14.491], [3.994, -0.35, 15.027], [5.278, 5.524, 17.428], [3.357, 9.233, 17.177], [6.822, 4.097, 13.193], [1.364, 2.894, 17.658], [3.529, 4.433, 15.84], [3.332, 5.174, 19.456], [5.054, 0.013, 17.521], [5.525, 8.146, 16.371], [7.124, 0.413, 15.099]]}, "run_times": ["melt and quench of 2 cells with the learned potential PET-MAD, 64 runs (167 atoms): 2,121 to 6,222 s each on 4 vCPUs (AMD EPYC, Intel Xeon).", "r²SCAN relaxation, 128 runs (167 atoms): 126 to 1,137 s each on 16 vCPUs (AMD EPYC, Intel Xeon).", "HSE06 single point, 4 runs (167 atoms): 639 to 1,405 s each on 16 vCPUs (AMD EPYC, Intel Xeon)."]}